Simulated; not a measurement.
{"formula": "Ti6Nb2Pd", "space_group": "P-1", "property": "relaxed structure and formation energy", "method": {"name": "r²SCAN", "program": "dft", "known_error": "On alloys and other crystals with few anions or none in our tests, it missed measured formation enthalpies by 0.05 eV per atom and volumes by 1.5% on average. Its competing phases and elements may have used any of our builds. Put on one zero, their energies agreed within 0.13 meV per atom in nine of ten, but about one magnetic run in fifty ended in another state."}, "notes": ["The hull is built from a list of measured and predicted phases of these elements, in the same method. Most of those were relaxed by a learned potential and then loosely by DFT, which in a few left the potential's cell as it was.", "In our tests the cohesive energies of 22 transition metals missed by 0.4 eV per atom on average, and a compound carries its elements' errors in proportion.", "The states at the Fermi level are averaged over about 0.1 eV.", "A label such as Ti1 counts that element's sites, in the structure's order.", "The formation energy is relative to ω-Ti (lower in r²SCAN than its usual form), bcc Nb and fcc Pd (ferromagnetic in r²SCAN, unlike the real metal; the moments lower that metal by about 10 meV per Pd atom).", "Our list of phases has no other structure of this formula, so none was compared."], "caution": "Some of these results are doubtful; see the notes after them.", "structure": {"cell": {"a": 5.355, "b": 7.098, "c": 9.144, "alpha": 108.46, "beta": 90.99, "gamma": 110.79}, "sites": [["Ti", "2i", 0.0669, 0.2181, 0.2991], ["Ti", "2i", 0.1645, 0.6515, 0.9087], ["Ti", "2i", 0.1616, 0.6629, 0.4185], ["Ti", "2i", 0.2743, 0.1139, 0.5342], ["Ti", "2i", 0.2784, 0.0969, 0.0146], ["Ti", "2i", 0.4059, 0.5575, 0.1452], ["Nb", "2i", 0.0296, 0.2104, 0.8039], ["Nb", "2i", 0.4999, 0.0023, 0.747], ["Pd", "2i", 0.3734, 0.5529, 0.6388]], "relaxed_in": "r²SCAN", "before_relaxation": {"source": "a calculated one from the Alexandria database", "space_group": "P-1", "cell": {"a": 5.366, "b": 7.076, "c": 9.15, "alpha": 108.28, "beta": 90.92, "gamma": 110.54}, "sites": [["Ti", "2i", 0.0647, 0.2151, 0.297], ["Ti", "2i", 0.1606, 0.6527, 0.9126], ["Ti", "2i", 0.1612, 0.6624, 0.419], ["Ti", "2i", 0.2731, 0.1106, 0.5336], ["Ti", "2i", 0.2757, 0.0988, 0.0131], ["Ti", "2i", 0.4042, 0.5581, 0.145], ["Nb", "2i", 0.0323, 0.212, 0.8032], ["Nb", "2i", 0.4998, 0.0009, 0.7469], ["Pd", "2i", 0.3758, 0.5518, 0.6398]]}}, "values": {"formation_energy_eV_per_atom": -0.086, "energy_above_hull_meV_per_atom": 66, "cohesive_energy_eV_per_atom": 5.09, "band_gap_eV": 0.0, "states_at_fermi_level_per_eV_per_atom": 1.23, "unenhanced_sommerfeld_coefficient_mJ_per_K2_per_mol_of_atoms": 2.89, "density_g_per_cm3": 6.31, "volume_Å3_per_atom": 16.94, "magnetic_order": "antiferromagnetic", "kind_of_order_is_decided_in_this_method": true, "net_moment_μB_per_formula_unit": 0.0, "dimensions_of_bonding": 3, "is_polar": false, "nearest_neighbours_Å": {"Nb–Nb": 2.64, "Ti–Pd": 2.67, "Ti–Nb": 2.73}, "neighbours": {"Ti1": "3 Nb (1 at 2.73, 1 at 2.83 and 1 at 3.19 Å), 3 Pd (1 at 2.80, 1 at 3.22 and 1 at 3.27 Å) and 8 Ti at 2.80 to 3.24 Å", "Ti2 and Ti6": "1 Pd at 2.72 to 2.73 Å, 4 Nb (2 at 2.78 to 2.85 and 2 at 3.26 to 3.36 Å) and 9 Ti at 2.80 to 3.40 Å", "Ti3": "2 Pd at 2.67 and 2.74 Å, 3 Nb (1 at 2.78, 1 at 3.20 and 1 at 3.25 Å) and 8 Ti at 2.82 to 3.22 Å", "Ti4": "4 Nb at 2.73 to 3.19 Å, 8 Ti at 2.75 to 3.32 Å and 1 Pd at 2.80 Å [1 more Pd at 3.31 Å]", "Ti5": "4 Nb at 2.73 to 3.17 Å, 9 Ti at 2.77 to 3.40 Å and 1 Pd at 3.35 Å", "Nb1": "2 Nb at 2.64 and 3.32 Å, 11 Ti at 2.73 to 3.36 Å and 1 Pd at 3.29 Å", "Nb2": "2 Nb at 2.64 and 3.32 Å, 11 Ti at 2.73 to 3.31 Å and 1 Pd at 2.84 Å", "Pd": "11 Ti (6 at 2.67 to 2.80 and 5 at 3.22 to 3.35 Å), 2 Nb at 2.84 and 3.29 Å and 1 Pd at 2.91 Å"}, "lowest_mixture_of_other_formulas": [{"formula": "Ti3Pd", "space_group": "Pm-3n", "share_of_atoms": 0.444, "formation_energy_eV_per_atom": -0.342, "structure_is_from": "the Materials Project"}, {"formula": "Ti", "share_of_atoms": 0.333}, {"formula": "Nb", "share_of_atoms": 0.222}], "energy_above_that_mixture_meV_per_atom": 66}, "notes_on_the_results": {"notes": ["DFT reaches this structure both by itself and after a learned potential has taken the relaxation's first steps. No distortion of lower symmetry was looked for, except any that an order of spins or orbitals brings, so the crystal may be unstable against one.", "DFT often gives a metal weak moments that the real one lacks, so this one's may not be real."]}, "run_times": {"relaxation_and_ground_state": ["The learned potential PET-MAD, first guess at the structure, which DFT may not use (18 atoms): 13 s on 4 vCPUs (AMD EPYC).", "r²SCAN single point, 21 runs: from 18 s (18 atoms, 120 k-points, light settings) to 1.9 min (18 atoms, 120 k-points, spin-polarised, light settings) on 16 vCPUs, summing to 22 min.", "r²SCAN relaxation, 6 runs (18 atoms): from 26 s (60 k-points, 4 steps) to 5.2 min (120 k-points, spin-polarised, 7 steps) on 16 vCPUs, summing to 19 min.", "r²SCAN single point with band energies (18 atoms, 315 k-points, bands at 394 k-points, spin-polarised): 6.7 min on 16 vCPUs (Intel Xeon).", "Together these used 13 vCPU-hours."]}}